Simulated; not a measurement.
{"formula": "Co2CuAl3", "space_group": "P4/mmm", "property": "electric field gradients and quadrupole couplings", "method": {"name": "r²SCAN", "program": "dft", "known_error": "In our tests on 74 crystals, none a known magnet or with a U, 83 quadrupole couplings lay typically 10% from the measured ones, but small ones can be far off, and in four salts with nearly degenerate d orbitals Fe's Mössbauer splittings were mostly 1.6 to 3 times too large."}, "notes": ["The gradients are for atoms at rest. Vzz is the tensor's principal value of largest size. A coupling is the size of eQVzz/h, for the isotope's tabulated quadrupole moment Q (Stone, IAEA, INDC(NDS)-0833, 2021). A site's number counts its element's sites in the structure's order.", "The gradients are those of the magnetic state, whose order, uneven filling of the orbitals or slight distortion can give a site a gradient or an asymmetry that the structure's symmetry forbids. Where it makes a site's atoms differ, the largest is given. An NQR line leaves out the hyperfine field of that order, which would split it.", "The remaining notes are on the crystal's structure and ground state.", "r²SCAN puts the magnetic metals Cr, Fe and Co too low in energy beside many of their compounds, so one that has been made can seem unstable, most of all where that element is among its competing phases.", "r²SCAN can give a metal moments that are too large, or that the real one lacks, and can choose the wrong order."], "caution": "Some of these results are doubtful; see the notes after them.", "structure": {"cell": {"a": 2.848, "c": 8.803}, "sites": [["Co", "2g", 0, 0, 0.337], ["Cu", "1a", 0, 0, 0], ["Al", "1d", 0.5, 0.5, 0.5], ["Al", "2h", 0.5, 0.5, 0.1797]], "relaxed_in": "r²SCAN", "starting_structure": "a calculated one from the Alexandria database"}, "values": {"sites": {"Co": {"Vzz_1e21_V_per_m2": -0.76, "asymmetry": 0.95, "isotope": "59Co", "quadrupole_coupling_size_MHz": 7.73, "highest_NQR_line_MHz": 1.5}, "Cu": {"Vzz_1e21_V_per_m2": -0.89, "asymmetry": 0.06, "Vzz_axis": "along c", "isotope": "63Cu", "quadrupole_coupling_size_MHz": 4.75, "highest_NQR_line_MHz": 2.38}, "Al1": {"Vzz_1e21_V_per_m2": 0.13, "asymmetry": 0.87, "isotope": "27Al", "quadrupole_coupling_size_MHz": 0.452, "highest_NQR_line_MHz": 0.122}, "Al2": {"Vzz_1e21_V_per_m2": 0.21, "asymmetry": 0.29, "isotope": "27Al", "quadrupole_coupling_size_MHz": 0.734, "highest_NQR_line_MHz": 0.216}}}, "ground_state": {"method": "r²SCAN", "program": "dft", "energy_above_hull_meV_per_atom": 7, "magnetic_order": "antiferromagnetic"}, "notes_on_the_results": {"notes": ["At Cu, a coarser mesh of k-points changes the gradient by 12%.", "By Löwdin's projections, Cu's d orbitals hold 9.71 electrons, and dxy + dx²−y² − (dxz + dyz)/2 − dz² is 0.00, with z along the axis of Vzz. These counts move charge from anions to cations, so they compare only between sites with like neighbours, and to about 0.03 electron. A positive imbalance makes Vzz more positive, but uneven p orbitals, which aren't counted, often outweigh it.", "At Co, Al1 and Al2, a coarser mesh of k-points may change the gradient by up to a quarter, or by 0.04 × 10²¹ V/m² where it is small.", "Where the asymmetry is near 1, Vzz's sign and axis say little.", "The remaining notes are on the crystal's structure and ground state.", "In its magnetic order, a distortion strains the crystal by up to 0.9%, which is averaged out in the structure that is given."]}, "run_times": {"this_property": ["r²SCAN single point with electric field gradients, 2 runs (12 atoms, spin-polarised): 43 s (576 k-points) and 78 s (1,404 k-points) on 16 vCPUs (AMD EPYC).", "r²SCAN single point (12 atoms, 576 k-points, spin-polarised): 44 s on 16 vCPUs (AMD EPYC).", "Together these used 44 vCPU-minutes."]}}